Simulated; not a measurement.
{"formula": "Fe2Si", "space_group": "P-3m1", "property": "a calculation that gave no result", "of": {"calculation": "the phonons' Boltzmann equation", "settings": {"functional": "r2SCAN", "temperature": 300, "grain": 100}}, "method": {"name": "the phonons' Boltzmann equation, for the crystal as relaxed in r²SCAN", "program": "dft"}, "notes": ["Those differ slightly, which adds to the error of any difference between the runs, and can by itself fail a check.", "The remaining notes are on the crystal's structure and ground state.", "r²SCAN puts the magnetic metals Cr, Fe and Co too low in energy beside many of their compounds, so one that has been made can seem unstable, most of all where that element is among its competing phases.", "r²SCAN can give a metal moments that are too large, or that the real one lacks, and can choose the wrong order."], "structure": {"cell": {"a": 3.898, "c": 4.813}, "sites": [["Fe", "1a", 0, 0, 0], ["Fe", "1b", 0, 0, 0.5], ["Fe", "2d", "1/3", "2/3", 0.1789], ["Si", "2d", "1/3", "2/3", 0.6797]], "relaxed_in": "r²SCAN", "starting_structure": "a calculated one from the Materials Project"}, "ground_state": {"method": "r²SCAN", "program": "dft", "energy_above_hull_meV_per_atom": 28, "magnetic_order": "antiferromagnetic"}, "notes_on_the_results": {"notes": ["The conductivity isn't settled, since in 15 of the 31 pairs of displaced supercells the electrons settled with other magnetic moments than the crystal's at rest. The supercells have other k-points and another smearing than the ground state, which can change a metal's moments too."]}, "run_times": {"this_calculation": ["Drawing of randomly displaced supercells: 1 s on 4 vCPUs (AMD EPYC).", "r²SCAN single point, 36 runs (spin-polarised): from 3.3 min (36 atoms, 63 k-points) to 27 min (60 atoms, 72 k-points) on 16 vCPUs, summing to 7.7 h.", "r²SCAN single point, 30 runs (spin-polarised): from 68 s (36 atoms, 48 k-points) to 4.4 min (60 atoms, 42 k-points) on 16 vCPUs (AMD EPYC), summing to 72 min.", "Together these used 142 vCPU-hours."]}}